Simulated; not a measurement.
{"material": "amorphous Nb₀.₆Hf₀.₄O₂.₃ on Si", "family": "amorphous insulators on silicon, germanium and other cubic channels", "design": {"channel": "Si", "host": "Nb", "guest": "Hf", "share": 0.4, "nitrogen": 0}, "what": "one periodic stack of amorphous Nb₀.₆Hf₀.₄O₂.₃ and Si(001), with two interfaces", "formula": "Hf13Nb20O92Si88", "method": "A stack is periodic, with two abrupt interfaces on Si(001), and has no native oxide, interlayer, hydrogen or fixed charge. The insulator has just enough extra anions to take the electrons of the faces' cut bonds. The insulator was melted and quenched between the faces by the learned potential PET-MAD, with every mass set to 25 u, under restraints that keep the channel whole, its back bonds free of anions, the anions apart and the film unpolarised. Then r²SCAN relaxed it for up to about eight steps at one k-point, with the channel's inner planes held, and lined up the two sides by the potentials at their atoms. The insulator's edges are medians over 6 cells of the glass alone, which PET-MAD quenched and r²SCAN relaxed. They are from PBE0 with 1/ε∞ of exact exchange, in one snapshot of PET-MAD's zero-point and 300 K vibrations. The channel's edges are HSE06's at r²SCAN's lattice, with the valence edge raised as spin–orbit coupling raises r²SCAN's. The code is our DFT code, but for the channel's lattice and spin–orbit shift and the glass's ε∞, which are VASP's.", "check_against_measurements": {"summary": "This method failed its check, against internal photoemission from one group on 12 channels and photoemission from seven groups on silicon. Between channels, a change in the insulator's conduction edge over the channel's valence edge was 0.68 eV off (root mean square), where 0.5 was allowed and predicting no change gives 0.70. A change of insulator was 0.69 eV off for electrons, against 0.64, and 0.87 for holes, against 0.92. Without silica, both were about twice as far off as predicting no change. Against internal photoemission, the conduction edges of insulators other than silica lay 0.5 eV too low on silicon, on average, and 0.5 eV too high on germanium. Barriers for holes were 0.7 eV too high on average, and Al₂O₃'s and HfO₂'s on silicon 0.9 to 2.3 eV too high. Nine of the alloy channels weren't compared, SiGe among them. The channel's gap, which the barrier for electrons subtracts, is unchecked, as are the density, the permittivity and the bonds.", "properties": {}}, "caveats": ["The potential feels no long-range field, and it sets where the ions near the interface end up, and so the interface's dipole. Melting eight pairs again in r²SCAN moved their mean barriers by up to 0.7 eV, and the standard errors leave that out.", "A stack has a gap if r²SCAN gives it over 0.3 eV at its one k-point. The others are averaged in, and the mean is unsound if they are the majority.", "By our own rule, a cell is partly crystallised if its cations' strongest Bragg peak is over half a perfect crystal's. Glassy ones have 0.15 to 0.4 of it, and some lie between.", "The hybrid's gaps of these glasses can miss those of real films by about 2 eV either way. Silica's is 9.9 eV against a measured 8.9 (Afanas'ev and Stesmans, 2000)."], "this_stack": {"electron_barrier_ev": 0.071, "hole_barrier_ev": 4.021, "r2scan_gap_at_one_k_point_ev": 0.013}, "mean_of_all_stacks": {"electron_barrier_ev": 0.234, "hole_barrier_ev": 3.859, "percent_with_a_gap": 60.0}, "partly_crystallised": false, "strongest_bragg_peak_of_the_cations": 0.243, "mean_atom_of_the_channel_faces": {"bonds_to_insulator_anions": 2.062, "bonds_to_insulator_cations": 0.0, "bonds_along_the_face": 0.0, "share_with_under_four_bonds": 0.0}, "largest_force_left_ev_angstrom": 0.03, "quench_ps": 13.8, "structure_from_learned_potential": {"lattice_angstrom": [[10.88, 0.0, 0.0], [0.0, 10.88, 0.0], [0.0, 0.0, 32.436]], "sites_fractional": [["Si", 0.9756, 0.9937, 0.4205], ["Si", 0.2778, 0.2719, 0.4163], ["Si", 0.0516, 0.5257, 0.4207], ["Si", 0.2556, 0.7458, 0.4223], ["Si", 0.4623, 0.9634, 0.4195], ["Si", 0.7757, 0.2472, 0.4195], ["Si", 0.4922, 0.4733, 0.4124], ["Si", 0.778, 0.7767, 0.425], ["Si", 0.1303, 0.3735, 0.3754], ["Si", 0.3747, 0.1178, 0.3776], ["Si", 0.127, 0.8794, 0.3821], ["Si", 0.3806, 0.6263, 0.3773], ["Si", 0.6387, 0.364, 0.3764], ["Si", 0.8736, 0.1183, 0.3728], ["Si", 0.6258, 0.8713, 0.381], ["Si", 0.8805, 0.6227, 0.3842], ["Si", 0.0007, 0.2498, 0.3349], ["Si", 0.2454, 0.9993, 0.3361], ["Si", 0.0007, 0.7517, 0.3387], ["Si", 0.2537, 0.5029, 0.3348], ["Si", 0.5025, 0.2453, 0.3359], ["Si", 0.7431, 0.9952, 0.335], ["Si", 0.5045, 0.7503, 0.336], ["Si", 0.7554, 0.5031, 0.3376], ["Si", 0.125, 0.125, 0.2935], ["Si", 0.375, 0.375, 0.2935], ["Si", 0.125, 0.625, 0.2935], ["Si", 0.375, 0.875, 0.2935], ["Si", 0.625, 0.125, 0.2935], ["Si", 0.875, 0.375, 0.2935], ["Si", 0.625, 0.625, 0.2935], ["Si", 0.875, 0.875, 0.2935], ["Si", 0.0, 0.0, 0.2516], ["Si", 0.25, 0.25, 0.2516], ["Si", 0.0, 0.5, 0.2516], ["Si", 0.25, 0.75, 0.2516], ["Si", 0.5, 0.0, 0.2516], ["Si", 0.75, 0.25, 0.2516], ["Si", 0.5, 0.5, 0.2516], ["Si", 0.75, 0.75, 0.2516], ["Si", 0.125, 0.375, 0.2096], ["Si", 0.375, 0.125, 0.2096], ["Si", 0.125, 0.875, 0.2096], ["Si", 0.375, 0.625, 0.2096], ["Si", 0.625, 0.375, 0.2096], ["Si", 0.875, 0.125, 0.2096], ["Si", 0.625, 0.875, 0.2096], ["Si", 0.875, 0.625, 0.2096], ["Si", 0.0, 0.25, 0.1677], ["Si", 0.25, 0.0, 0.1677], ["Si", 0.0, 0.75, 0.1677], ["Si", 0.25, 0.5, 0.1677], ["Si", 0.5, 0.25, 0.1677], ["Si", 0.75, 0.0, 0.1677], ["Si", 0.5, 0.75, 0.1677], ["Si", 0.75, 0.5, 0.1677], ["Si", 0.125, 0.125, 0.1258], ["Si", 0.375, 0.375, 0.1258], ["Si", 0.125, 0.625, 0.1258], ["Si", 0.375, 0.875, 0.1258], ["Si", 0.625, 0.125, 0.1258], ["Si", 0.875, 0.375, 0.1258], ["Si", 0.625, 0.625, 0.1258], ["Si", 0.875, 0.875, 0.1258], ["Si", 0.9956, 0.0035, 0.0823], ["Si", 0.2462, 0.2539, 0.0828], ["Si", 0.9906, 0.5093, 0.0842], ["Si", 0.2449, 0.7544, 0.0837], ["Si", 0.4993, 0.0019, 0.0836], ["Si", 0.7457, 0.2505, 0.0845], ["Si", 0.4953, 0.5021, 0.0829], ["Si", 0.7469, 0.7539, 0.0819], ["Si", 0.1129, 0.3822, 0.0439], ["Si", 0.3744, 0.1279, 0.0418], ["Si", 0.1193, 0.8785, 0.0401], ["Si", 0.3671, 0.6276, 0.0416], ["Si", 0.619, 0.3717, 0.0426], ["Si", 0.8623, 0.1242, 0.0408], ["Si", 0.6221, 0.8794, 0.0394], ["Si", 0.8686, 0.6317, 0.0382], ["Si", 0.9609, 0.2812, 0.0042], ["Si", 0.2686, 0.9849, 0.0006], ["Si", 0.0148, 0.7397, 0.9949], ["Si", 0.2143, 0.5256, 0.0016], ["Si", 0.5177, 0.2285, 0.9981], ["Si", 0.7249, 0.0198, 0.9933], ["Si", 0.471, 0.7741, 0.0004], ["Si", 0.7529, 0.4822, 0.0001], ["O", 0.8781, 0.8863, 0.4357], ["Nb", 0.5304, 0.4378, 0.5087], ["O", 0.777, 0.9676, 0.9499], ["O", 0.9473, 0.8795, 0.5945], ["O", 0.0131, 0.2195, 0.9625], ["O", 0.349, 0.2302, 0.6044], ["Hf", 0.1395, 0.7794, 0.6747], ["O", 0.4935, 0.029, 0.8366], ["O", 0.6791, 0.4792, 0.8757], ["O", 0.9727, 0.7989, 0.9516], ["Hf", 0.3543, 0.375, 0.9175], ["Nb", 0.3887, 0.3692, 0.7596], ["O", 0.8407, 0.7666, 0.7724], ["O", 0.1429, 0.7465, 0.6164], ["O", 0.1935, 0.2868, 0.8939], ["Nb", 0.1023, 0.4916, 0.7641], ["Hf", 0.8501, 0.8499, 0.9076], ["O", 0.5049, 0.0267, 0.4633], ["Hf", 0.7071, 0.8273, 0.7335], ["O", 0.3563, 0.4858, 0.4992], ["Nb", 0.4754, 0.6364, 0.5823], ["O", 0.9387, 0.3315, 0.6751], ["O", 0.7836, 0.471, 0.7955], ["O", 0.1561, 0.3687, 0.6446], ["O", 0.7537, 0.7102, 0.9073], ["O", 0.5742, 0.6232, 0.5302], ["O", 0.5696, 0.8019, 0.5749], ["O", 0.5192, 0.3821, 0.7931], ["O", 0.8126, 0.3342, 0.6084], ["O", 0.9947, 0.8745, 0.6816], ["Nb", 0.0934, 0.2129, 0.6806], ["O", 0.3865, 0.5405, 0.6347], ["O", 0.712, 0.1647, 0.4563], ["O", 0.418, 0.2617, 0.8668], ["O", 0.3313, 0.6691, 0.5595], ["O", 0.4049, 0.6687, 0.723], ["O", 0.1361, 0.6062, 0.6965], ["Nb", 0.2122, 0.5716, 0.51], ["O", 0.0728, 0.9306, 0.7729], ["Hf", 0.0363, 0.2661, 0.4722], ["Nb", 0.6167, 0.0953, 0.5004], ["O", 0.7441, 0.17, 0.541], ["O", 0.3868, 0.3715, 0.4237], ["O", 0.3808, 0.1993, 0.7754], ["Hf", 0.1229, 0.1512, 0.9236], ["O", 0.6207, 0.1261, 0.9841], ["O", 0.4696, 0.453, 0.5693], ["O", 0.896, 0.1868, 0.8008], ["O", 0.6648, 0.2308, 0.8348], ["O", 0.6004, 0.2324, 0.637], ["Nb", 0.9962, 0.7181, 0.5845], ["Nb", 0.7577, 0.3786, 0.8434], ["O", 0.1182, 0.6327, 0.9869], ["Hf", 0.3002, 0.4082, 0.6018], ["O", 0.2271, 0.0422, 0.9564], ["Nb", 0.9875, 0.7999, 0.7992], ["O", 0.6556, 0.6354, 0.7248], ["O", 0.0732, 0.6794, 0.537], ["Hf", 0.7652, 0.4892, 0.7356], ["O", 0.4566, 0.9888, 0.6317], ["Hf", 0.5142, 0.5657, 0.6838], ["O", 0.6756, 0.5229, 0.9608], ["O", 0.4442, 0.5154, 0.8998], ["Nb", 0.192, 0.0582, 0.7592], ["O", 0.7418, 0.9972, 0.7536], ["O", 0.7476, 0.3005, 0.7286], ["Hf", 0.6029, 0.8724, 0.6347], ["Nb", 0.4958, 0.1993, 0.8248], ["O", 0.8207, 0.7084, 0.5565], ["O", 0.1273, 0.3721, 0.7223], ["Nb", 0.4094, 0.8354, 0.7338], ["O", 0.3685, 0.8791, 0.9897], ["O", 0.0793, 0.6596, 0.7866], ["O", 0.9079, 0.3346, 0.8687], ["O", 0.5321, 0.273, 0.5014], ["O", 0.7167, 0.9938, 0.6127], ["O", 0.7151, 0.4253, 0.5261], ["O", 0.5583, 0.8262, 0.7774], ["O", 0.9695, 0.5763, 0.6268], ["O", 0.7571, 0.8496, 0.6737], ["O", 0.9391, 0.5236, 0.7242], ["Hf", 0.5926, 0.617, 0.9152], ["O", 0.1362, 0.6428, 0.4114], ["O", 0.0884, 0.4823, 0.4704], ["O", 0.7264, 0.7311, 0.4703], ["O", 0.4414, 0.4056, 0.7073], ["O", 0.3228, 0.9494, 0.7723], ["O", 0.2588, 0.4544, 0.9613], ["O", 0.6872, 0.9383, 0.5145], ["O", 0.3662, 0.857, 0.4316], ["O", 0.5309, 0.7563, 0.8674], ["O", 0.8614, 0.3829, 0.9881], ["O", 0.9765, 0.2975, 0.5288], ["O", 0.2761, 0.8743, 0.6985], ["O", 0.518, 0.7239, 0.9572], ["Nb", 0.817, 0.3139, 0.5504], ["O", 0.2467, 0.6984, 0.4724], ["Nb", 0.7462, 0.2912, 0.6608], ["O", 0.5119, 0.0879, 0.5515], ["O", 0.5627, 0.5064, 0.4557], ["O", 0.5389, 0.882, 0.7001], ["O", 0.1906, 0.4603, 0.5589], ["O", 0.0171, 0.1309, 0.7283], ["Nb", 0.4889, 0.1325, 0.6048], ["Hf", 0.8801, 0.9732, 0.6434], ["Hf", 0.8361, 0.1423, 0.7424], ["O", 0.5578, 0.6857, 0.6389], ["O", 0.9685, 0.8217, 0.8542], ["O", 0.155, 0.1619, 0.8016], ["O", 0.0306, 0.1082, 0.6428], ["O", 0.0529, 0.3956, 0.8058], ["O", 0.0062, 0.0901, 0.4579], ["O", 0.8037, 0.1277, 0.6782], ["Nb", 0.6893, 0.7648, 0.5272], ["O", 0.2136, 0.244, 0.4605], ["O", 0.0251, 0.1007, 0.8743], ["O", 0.6779, 0.4517, 0.6761], ["O", 0.7358, 0.9146, 0.8552], ["Nb", 0.0354, 0.4837, 0.6696], ["Nb", 0.5855, 0.8773, 0.8356], ["Nb", 0.0176, 0.2315, 0.8361], ["O", 0.8901, 0.3245, 0.4404], ["O", 0.2739, 0.4873, 0.7777], ["O", 0.2341, 0.1382, 0.7068], ["O", 0.4559, 0.281, 0.9565]]}, "structure_after_r2scan": {"lattice_angstrom": [[10.88, 0.0, 0.0], [0.0, 10.88, 0.0], [0.0, 0.0, 32.436]], "sites_fractional": [["Si", 0.9792, 0.9941, 0.4192], ["Si", 0.2818, 0.2737, 0.4171], ["Si", 0.0533, 0.527, 0.4191], ["Si", 0.2607, 0.7464, 0.4239], ["Si", 0.4641, 0.9663, 0.4211], ["Si", 0.7786, 0.2487, 0.4187], ["Si", 0.4951, 0.4751, 0.4135], ["Si", 0.7823, 0.7783, 0.4239], ["Si", 0.1333, 0.373, 0.3753], ["Si", 0.377, 0.1191, 0.3781], ["Si", 0.1304, 0.8799, 0.3819], ["Si", 0.3835, 0.6265, 0.3777], ["Si", 0.6403, 0.3658, 0.3767], ["Si", 0.8756, 0.1193, 0.3722], ["Si", 0.6268, 0.8734, 0.382], ["Si", 0.8816, 0.6242, 0.3834], ["Si", 0.0021, 0.2511, 0.3347], ["Si", 0.2475, 0.0005, 0.3363], ["Si", 0.0029, 0.7531, 0.3386], ["Si", 0.2556, 0.5045, 0.3351], ["Si", 0.5037, 0.2465, 0.3363], ["Si", 0.7434, 0.9955, 0.3352], ["Si", 0.5055, 0.7519, 0.3364], ["Si", 0.7565, 0.5037, 0.3374], ["Si", 0.125, 0.125, 0.2935], ["Si", 0.375, 0.375, 0.2935], ["Si", 0.125, 0.625, 0.2935], ["Si", 0.375, 0.875, 0.2935], ["Si", 0.625, 0.125, 0.2935], ["Si", 0.875, 0.375, 0.2935], ["Si", 0.625, 0.625, 0.2935], ["Si", 0.875, 0.875, 0.2935], ["Si", 0.0, 0.0, 0.2516], ["Si", 0.25, 0.25, 0.2516], ["Si", 0.0, 0.5, 0.2516], ["Si", 0.25, 0.75, 0.2516], ["Si", 0.5, 0.0, 0.2516], ["Si", 0.75, 0.25, 0.2516], ["Si", 0.5, 0.5, 0.2516], ["Si", 0.75, 0.75, 0.2516], ["Si", 0.125, 0.375, 0.2096], ["Si", 0.375, 0.125, 0.2096], ["Si", 0.125, 0.875, 0.2096], ["Si", 0.375, 0.625, 0.2096], ["Si", 0.625, 0.375, 0.2096], ["Si", 0.875, 0.125, 0.2096], ["Si", 0.625, 0.875, 0.2096], ["Si", 0.875, 0.625, 0.2096], ["Si", 0.0, 0.25, 0.1677], ["Si", 0.25, 0.0, 0.1677], ["Si", 0.0, 0.75, 0.1677], ["Si", 0.25, 0.5, 0.1677], ["Si", 0.5, 0.25, 0.1677], ["Si", 0.75, 0.0, 0.1677], ["Si", 0.5, 0.75, 0.1677], ["Si", 0.75, 0.5, 0.1677], ["Si", 0.125, 0.125, 0.1258], ["Si", 0.375, 0.375, 0.1258], ["Si", 0.125, 0.625, 0.1258], ["Si", 0.375, 0.875, 0.1258], ["Si", 0.625, 0.125, 0.1258], ["Si", 0.875, 0.375, 0.1258], ["Si", 0.625, 0.625, 0.1258], ["Si", 0.875, 0.875, 0.1258], ["Si", 0.997, 0.002, 0.0826], ["Si", 0.2476, 0.2523, 0.0832], ["Si", 0.9918, 0.5084, 0.0845], ["Si", 0.2476, 0.7512, 0.0834], ["Si", 0.4997, 0.0016, 0.0838], ["Si", 0.7455, 0.25, 0.0847], ["Si", 0.496, 0.501, 0.0829], ["Si", 0.7479, 0.7533, 0.0823], ["Si", 0.1152, 0.3804, 0.0447], ["Si", 0.3745, 0.1266, 0.0416], ["Si", 0.1215, 0.8763, 0.0405], ["Si", 0.3684, 0.6231, 0.0401], ["Si", 0.619, 0.3713, 0.0422], ["Si", 0.8628, 0.122, 0.0415], ["Si", 0.6226, 0.8783, 0.04], ["Si", 0.8695, 0.6305, 0.0384], ["Si", 0.9623, 0.2799, 0.0068], ["Si", 0.2725, 0.9792, 0.0014], ["Si", 0.0178, 0.7364, 0.9966], ["Si", 0.2132, 0.5207, 0.001], ["Si", 0.518, 0.2273, 0.9987], ["Si", 0.724, 0.0201, 0.9949], ["Si", 0.4751, 0.7712, 0.0008], ["Si", 0.7568, 0.4797, 0.001], ["O", 0.8827, 0.887, 0.4343], ["Nb", 0.5419, 0.4503, 0.5101], ["O", 0.7782, 0.9667, 0.9519], ["O", 0.9694, 0.8759, 0.5993], ["O", 0.0199, 0.2168, 0.9655], ["O", 0.3709, 0.2435, 0.6087], ["Hf", 0.1751, 0.7876, 0.6738], ["O", 0.4984, 0.0351, 0.8345], ["O", 0.6831, 0.4736, 0.875], ["O", 0.9752, 0.7983, 0.9534], ["Hf", 0.357, 0.376, 0.9174], ["Nb", 0.3754, 0.3689, 0.7534], ["O", 0.8732, 0.7687, 0.7736], ["O", 0.1636, 0.74, 0.617], ["O", 0.1822, 0.2849, 0.8911], ["Nb", 0.1319, 0.5084, 0.7707], ["Hf", 0.8554, 0.8521, 0.9099], ["O", 0.5058, 0.0326, 0.4648], ["Hf", 0.7378, 0.8371, 0.7373], ["O", 0.3636, 0.4914, 0.501], ["Nb", 0.5103, 0.6492, 0.5884], ["O", 0.9624, 0.3442, 0.6801], ["O", 0.7937, 0.4761, 0.7975], ["O", 0.1863, 0.3877, 0.6483], ["O", 0.7612, 0.7105, 0.9064], ["O", 0.5925, 0.6349, 0.5314], ["O", 0.616, 0.8078, 0.5798], ["O", 0.5079, 0.3665, 0.7892], ["O", 0.8386, 0.3291, 0.611], ["O", 0.0386, 0.8924, 0.6839], ["Nb", 0.1169, 0.2273, 0.6826], ["O", 0.4221, 0.5484, 0.6379], ["O", 0.7163, 0.1651, 0.4556], ["O", 0.4146, 0.2652, 0.866], ["O", 0.3747, 0.714, 0.5739], ["O", 0.4416, 0.6775, 0.7264], ["O", 0.1594, 0.62, 0.6991], ["Nb", 0.2097, 0.5646, 0.5073], ["O", 0.0933, 0.9456, 0.779], ["Hf", 0.0389, 0.2627, 0.4708], ["Nb", 0.624, 0.0994, 0.5005], ["O", 0.7574, 0.1774, 0.5394], ["O", 0.3889, 0.3748, 0.4255], ["O", 0.3705, 0.1939, 0.7743], ["Hf", 0.1242, 0.1474, 0.9262], ["O", 0.6208, 0.1258, 0.9838], ["O", 0.4862, 0.4651, 0.5701], ["O", 0.9134, 0.2248, 0.8045], ["O", 0.6657, 0.2349, 0.8333], ["O", 0.6254, 0.2366, 0.6399], ["Nb", 0.0146, 0.7157, 0.5865], ["Nb", 0.7699, 0.3747, 0.8439], ["O", 0.1188, 0.629, 0.9863], ["Hf", 0.3276, 0.4232, 0.6046], ["O", 0.2289, 0.0365, 0.9569], ["Nb", 0.0124, 0.8123, 0.8032], ["O", 0.6916, 0.643, 0.7269], ["O", 0.0922, 0.6775, 0.5378], ["Hf", 0.7978, 0.4949, 0.7383], ["O", 0.4885, 0.9988, 0.633], ["Hf", 0.5462, 0.5724, 0.6878], ["O", 0.6836, 0.52, 0.9604], ["O", 0.4495, 0.5151, 0.9029], ["Nb", 0.2131, 0.0778, 0.7619], ["O", 0.7839, 0.0033, 0.7578], ["O", 0.7716, 0.3076, 0.7312], ["Hf", 0.639, 0.885, 0.6384], ["Nb", 0.4946, 0.2074, 0.8233], ["O", 0.8471, 0.7143, 0.5535], ["O", 0.1829, 0.3729, 0.7312], ["Nb", 0.4391, 0.8468, 0.7324], ["O", 0.3721, 0.8747, 0.9888], ["O", 0.1109, 0.6737, 0.7922], ["O", 0.9179, 0.3483, 0.8727], ["O", 0.5461, 0.2868, 0.502], ["O", 0.752, 0.0061, 0.6163], ["O", 0.7263, 0.4314, 0.5304], ["O", 0.5865, 0.8367, 0.7787], ["O", 0.9828, 0.5799, 0.629], ["O", 0.7939, 0.8592, 0.6774], ["O", 0.9778, 0.5215, 0.7314], ["Hf", 0.6024, 0.6162, 0.9159], ["O", 0.14, 0.6445, 0.4133], ["O", 0.0903, 0.481, 0.4694], ["O", 0.7377, 0.7329, 0.4699], ["O", 0.4557, 0.4126, 0.7064], ["O", 0.3357, 0.9472, 0.7672], ["O", 0.2506, 0.4463, 0.9599], ["O", 0.6959, 0.9441, 0.5132], ["O", 0.3683, 0.8592, 0.4334], ["O", 0.5381, 0.7594, 0.8675], ["O", 0.865, 0.3804, 0.9888], ["O", 0.9874, 0.302, 0.5278], ["O", 0.3294, 0.8689, 0.6887], ["O", 0.5289, 0.7231, 0.9579], ["Nb", 0.8314, 0.3182, 0.5522], ["O", 0.2535, 0.6991, 0.4744], ["Nb", 0.773, 0.2945, 0.6644], ["O", 0.5296, 0.103, 0.5533], ["O", 0.5662, 0.5152, 0.4561], ["O", 0.5768, 0.9011, 0.7026], ["O", 0.2161, 0.4831, 0.5627], ["O", 0.0461, 0.1446, 0.7329], ["Nb", 0.5099, 0.1447, 0.6074], ["Hf", 0.9139, 0.9829, 0.6471], ["Hf", 0.8674, 0.1563, 0.7489], ["O", 0.5905, 0.6973, 0.6445], ["O", 0.9792, 0.8325, 0.8574], ["O", 0.1614, 0.1704, 0.8075], ["O", 0.0531, 0.1262, 0.6438], ["O", 0.0865, 0.4162, 0.8135], ["O", 0.0101, 0.0878, 0.4574], ["O", 0.8329, 0.1368, 0.6829], ["Nb", 0.7102, 0.7697, 0.5271], ["O", 0.2173, 0.2445, 0.4611], ["O", 0.0208, 0.1078, 0.8779], ["O", 0.7041, 0.4565, 0.6794], ["O", 0.7403, 0.9222, 0.8582], ["Nb", 0.0622, 0.4956, 0.672], ["Nb", 0.5927, 0.8842, 0.8373], ["Nb", 0.0427, 0.2493, 0.8444], ["O", 0.8929, 0.3259, 0.4398], ["O", 0.3054, 0.5098, 0.7789], ["O", 0.2531, 0.136, 0.7068], ["O", 0.454, 0.2806, 0.9569]]}, "definitions": "The barrier for holes is the channel's valence edge less the insulator's, and that for electrons is the insulator's conduction edge less the channel's. By our own rule, the glass's valence edge passes over one filled level for every 20 anions, which in oxides usually puts it 0.2 to 0.7 eV under the highest, and with nitrogen can put it further. Its conduction edge passes over up to as many empty levels that are spread over fewer than ten atoms.", "run_times": ["r²SCAN and HSE06 on the channel's crystal in our DFT code (8 atoms): 26 s on 16 vCPUs (Intel Xeon).", "melt, quench and vibrations of the glass with PET-MAD, 6 runs (99 atoms): 2,102 to 2,988 s each on 4 vCPUs (AMD EPYC).", "r²SCAN relaxation of the glass in our DFT code, 6 runs (99 atoms): 211 to 707 s each on 16 vCPUs (AMD EPYC, Intel Xeon).", "levels of the glass in our DFT code, once with HSE06 and twice with dielectric-dependent PBE0, 6 runs (99 atoms): 361 to 695 s each on 16 vCPUs (AMD EPYC, Intel Xeon).", "melt and quench of the insulator on the channel with PET-MAD, 10 runs (213 atoms): 526 to 1,252 s each on 16 vCPUs (AMD EPYC, Intel Xeon).", "r²SCAN relaxation of the stack in our DFT code, 10 runs (213 atoms): 160 to 534 s each on 16 vCPUs (AMD EPYC, Intel Xeon)."]}